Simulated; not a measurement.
{"formula": "SnTe", "space_group": "Pnma", "property": "point defect", "of": {"defect": "Nd on Sn's site"}, "method": {"name": "r²SCAN+rVV10 supercell at one k-point, searched from several starting structures in PBEsol, corrected for its size, and set against HSE06's band edges, with the 4f electrons of Nd held in the core, as many as Nd³⁺ has", "program": "VASP 6.6.1, with our DFT code for the band edges and the permittivity, and pydefect 0.10.1 for the correction", "known_error": "This sort of defect wasn't checked systematically, but donors' levels deeper than 0.1 eV were 0.4 eV from measured ones on average, and anion vacancies' 0.6 eV; any level at which the 4f shell of Nd gains or loses an electron is missing, and so is any charge that needs one; formation energies were 0.5 eV off for Schottky and Frenkel pairs, nearly all in halides, and a like calculation of neutral oxygen vacancies was 0.8 eV off."}, "notes": ["Charges from +1 to −1 were calculated, in a supercell of 48 atoms whose images lie 9.5 Å apart. There, at one mean-value k-point, away from Γ, VASP relaxed eleven defect structures with PBEsol, and then, with r²SCAN+rVV10, the best at each charge that the defect held. A relaxation stops, often at its first step in the second functional, once it is predicted to gain under 4 meV more in the first or 8 meV in the second, and that gain is counted. One that runs out of steps may have up to 50 meV left. The size correction (after Kumagai and Oba) uses a static permittivity of 26 to 54 by axis.", "Only the nearest neighbours are listed, so longer bonds may be left out."], "caution": "Some of these results are doubtful; see the notes after them.", "structure": {"cell": {"a": 12.256, "b": 4.429, "c": 4.748}, "sites": [["Sn", "4c", 0.12, 0.25, 0.0922], ["Te", "4c", 0.358, 0.25, 0.0112]], "relaxed_in": "r²SCAN+rVV10", "starting_structure": "a calculated one from the Open Quantum Materials Database"}, "values": {"host_band_gap_eV": 0.47, "stable_charges": [1, 0], "transition_levels": [{"charges": "+1/0", "above_valence_band_eV": 0.46, "below_conduction_band_eV": 0.0, "kind": "shallow donor"}], "formation_energy_with_fermi_level_at_valence_band_top_eV": {"+1": 0.14, "0": 0.6}, "formation_energy_with_fermi_level_in_mid_gap_eV": 0.37, "growth_for_these_energies": {"favours_the_defect": "most", "chemical_potentials_from_elements_at_0_K_eV": {"Nd": -3.55, "Sn": 0.0}, "in_equilibrium_with": ["elemental Sn", "solid Nd₂Te₃ from the Materials Project"]}}, "ground_state": {"method": "r²SCAN+rVV10", "program": "our DFT code", "energy_above_hull_meV_per_atom": 13, "magnetic_order": "none"}, "notes_on_the_results": {"notes": ["Aligned by the mean electrostatic potential, HSE06's valence-band top lies 0.11 eV below r²SCAN+rVV10's, and its conduction-band bottom 0.08 eV above r²SCAN+rVV10's, whose gap is 0.27 eV with the supercell's settings. These values leave out spin–orbit coupling, which narrows the ground state's gap by 0.08 eV. Unless it is said below, a deep level stays put while those edges move, so its depth changes by that edge's shift.", "The level (+1/0) is shallow: no deeper state of its electron was found by a search that began in PBEsol, and a hydrogen-like model with a calculated band mass of 0.19 free-electron masses binds it by under 0.01 eV.", "At a charge of +1, it has 7 Te at 3.26 to 3.53 Å and 2 Sn at 3.46 Å, where Sn had 5 Te at 2.94 to 3.55 Å, and lies 0.7 Å off the site.", "The 4f electrons of Nd are held in the core, so any band edge, level or trapping that they would bring is left out. At a charge of −1 the extra electrons spread widely from each of the search's usual starting structures that settled in PBEsol, whose conduction band lies too low. So four distorted starting structures were relaxed again at a k-point where that band lies 0.57 eV higher. The lowest structure that kept those electrons localised gave no such state back at the usual k-point, with its atoms held. A DX centre isn't ruled out.", "With the Fermi level at the valence-band top, the formation energy is 2.13 eV at a charge of −1. By these runs that charge is never stable, and in a larger cell the defect may not keep it.", "The remaining notes are on the crystal's structure and ground state.", "The crystal lies 13 meV per atom above another structure of this formula, a measured one (COD 4031692) in space group Fm-3m.", "In r²SCAN+rVV10, a gap as narrow as this crystal's is often half the real one, or less."]}, "run_times": {"this_property": ["Our DFT code, r²SCAN single point, 2 runs (8 atoms): 8 s (40 k-points) and 15 s (168 k-points) on 4 vCPUs (AMD EPYC).", "Our DFT code, r²SCAN single point with band energies (8 atoms, 100 k-points, bands at 121 k-points): 8 s on 16 vCPUs (AMD EPYC).", "Our DFT code, r²SCAN single point with band energies, 4 runs (8 atoms): from 10 s (72 k-points, bands at 4 k-points) to 14 s (100 k-points, bands at 10 k-points) on 4 vCPUs, summing to 48 s.", "Our DFT code, HSE06 single point with band energies (8 atoms, 72 k-points, bands at 8 k-points): 3.0 min on 16 vCPUs (AMD EPYC).", "Our DFT code, r²SCAN DFPT Γ-point phonons, permittivity and Born charges with their ground state (8 atoms, 168 k-points, further k-points of its own for the field's response): 1.7 min on 16 vCPUs (AMD EPYC).", "pydefect, finite-size charge corrections, 11 runs: 2 to 4 s each on 4 vCPUs (Intel Xeon), summing to 30 s.", "Its runs, timed or not, include those on the perfect crystal, and any on an element, but not those behind its hull of competing phases."]}}